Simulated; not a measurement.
{"series": "Binding of CH₄N₂S, to give M(III) with 1 × thiourea, at a net charge of +3", "what_changes": "the element M", "about": "These values are gathered from the members' own records, and the series may have further members that aren't given here. A pair of members is compared in the methods that have both. The methods disagree on it if two put it in opposite orders, each by more than any stated margin, and it's otherwise too close to tell if one is within that margin. Signs are counted likewise. A percentage is null where the mean size is within the margin. Agreement between methods doesn't show that they're right.", "quantities": [{"quantity": "log₁₀ K of binding, with 12 outer waters", "methods_and_checks": ["Single points in def2-TZVPD and SMD water, with any CCSD(T) in a local approximation (DLPNO) and near its basis limit, on B3LYP-D4's structures and vibrations of the lowest forms that a learned potential proposed, at 25 °C. Any CCSD(T) has ωB97M-V's outer waters. All methods share their arrangements, which scatter by about 6 kJ/mol a solute, so small differences between members may be chance. Against 553 binding constants that were measured, or follow from measured constants, ωB97M-V's values with 12 outer waters were 2.5 powers of ten off on average (50% of their mean size), with a mean error of +1.8. The other methods' average misses were: PBE0-D3(BJ) 3.3, r²SCAN-D4 2.9, CCSD(T) 2.5 (on 131). Between like-charged cases that differ only in the ion or the ligand, the 2741 changes were off by 67% of their measured mean size, and 92% of the 1754 of a power of ten or more had the right sign. Within one oxidation state, the 2708 changes were off by 67% of their measured mean size, and 92% of the 1736 of a power of ten or more had the right sign. The check of ωB97M-V, whose marks were 2 powers of ten, 50% and 85%, was missed."], "members": [{"member": "Fe", "note": "[Fe(H₂O)₆]³⁺ + CH₄N₂S ⇌ [Fe(CH₄N₂S)(H₂O)₅]³⁺ + H₂O. Its record lists a doubt.", "ωB97M-V": -0.6, "PBE0-D3(BJ)": 0.6, "r²SCAN-D4": 1.0}, {"member": "Ga", "note": "[Ga(H₂O)₆]³⁺ + CH₄N₂S ⇌ [Ga(CH₄N₂S)(H₂O)₅]³⁺ + H₂O. Its record lists a doubt.", "ωB97M-V": -2.4, "PBE0-D3(BJ)": -2.5, "r²SCAN-D4": -3.4, "CCSD(T)": -2.2}, {"member": "Ru", "note": "[Ru(H₂O)₆]³⁺ + CH₄N₂S ⇌ [Ru(CH₄N₂S)(H₂O)₅]³⁺ + H₂O. Its record lists a doubt.", "ωB97M-V": 5.7, "PBE0-D3(BJ)": 6.9, "r²SCAN-D4": 7.3}, {"member": "In", "note": "[In(H₂O)₆]³⁺ + CH₄N₂S ⇌ [In(CH₄N₂S)(H₂O)₅]³⁺ + H₂O. Its record lists a doubt.", "ωB97M-V": 1.2, "PBE0-D3(BJ)": 1.5, "r²SCAN-D4": 0.7, "CCSD(T)": 1.0}], "agreement": {"margin": 0.5, "all methods": {"on_each_member's_sign": {"agree": 3, "disagree": 1}, "on_each_pair's_order": {"agree": 5, "disagree": 0, "too_close_to_tell": 1}}, "PBE0-D3(BJ) against ωB97M-V": {"on_each_member's_sign": {"agree": 3, "disagree": 1}, "on_each_pair's_order": {"agree": 6, "disagree": 0}, "mean_difference": 0.65, "mean_absolute_difference_as_percent_of_the_mean_size": 28.3, "mean_absolute_difference_in_changes_between_members_as_percent_of_their_mean_size": 18.4}, "r²SCAN-D4 against ωB97M-V": {"on_each_member's_sign": {"agree": 3, "disagree": 1}, "on_each_pair's_order": {"agree": 5, "disagree": 0, "too_close_to_tell": 1}, "mean_difference": 0.425, "mean_absolute_difference_as_percent_of_the_mean_size": 47.5, "mean_absolute_difference_in_changes_between_members_as_percent_of_their_mean_size": 37.9}, "CCSD(T) against ωB97M-V": {"on_each_member's_sign": {"agree": 2, "disagree": 0}, "on_each_pair's_order": {"agree": 1, "disagree": 0}, "mean_difference": 0.0, "mean_absolute_difference_as_percent_of_the_mean_size": 11.1, "mean_absolute_difference_in_changes_between_members_as_percent_of_their_mean_size": 11.1}}}, {"quantity": "log₁₀ K of binding, with no outer waters", "methods_and_checks": ["Single points in def2-TZVPD and SMD water, with any CCSD(T) in a local approximation (DLPNO) and near its basis limit, on B3LYP-D4's structures and vibrations of the lowest forms that a learned potential proposed, at 25 °C. Each species' form was chosen by ωB97M-V, allowing for outer waters, and so needn't be its lowest without them, or in another method. Against 553 binding constants that were measured, or follow from measured constants, ωB97M-V's values with no outer waters were 9.3 powers of ten off on average (185% of their mean size), with a mean error of +9.3. The other methods' average misses were: PBE0-D3(BJ) 10.0, r²SCAN-D4 10.1, LC-ωPBE-D3(BJ) 10.4, CCSD(T) 9.1 (on 188). Between like-charged cases that differ only in the ion or the ligand, the 2741 changes were off by 121% of their measured mean size, and 93% of the 1754 of a power of ten or more had the right sign. Within one oxidation state, the 2708 changes were off by 120% of their measured mean size, and 93% of the 1736 of a power of ten or more had the right sign. The check of ωB97M-V, whose marks were 2 powers of ten, 50% and 85%, was missed."], "members": [{"member": "Fe", "note": "[Fe(H₂O)₆]³⁺ + CH₄N₂S ⇌ [Fe(CH₄N₂S)(H₂O)₅]³⁺ + H₂O. Its record lists a doubt.", "ωB97M-V": 2.6, "PBE0-D3(BJ)": 4.6, "r²SCAN-D4": 5.1, "LC-ωPBE-D3(BJ)": 4.7}, {"member": "Ga", "note": "[Ga(H₂O)₆]³⁺ + CH₄N₂S ⇌ [Ga(CH₄N₂S)(H₂O)₅]³⁺ + H₂O. Its record lists a doubt.", "ωB97M-V": -1.0, "PBE0-D3(BJ)": 0.2, "r²SCAN-D4": -1.0, "LC-ωPBE-D3(BJ)": 0.4, "CCSD(T)": -0.8}, {"member": "Ru", "note": "[Ru(H₂O)₆]³⁺ + CH₄N₂S ⇌ [Ru(CH₄N₂S)(H₂O)₅]³⁺ + H₂O. Its record lists a doubt.", "ωB97M-V": 8.9, "PBE0-D3(BJ)": 11.8, "r²SCAN-D4": 12.3, "LC-ωPBE-D3(BJ)": 9.8}, {"member": "In", "note": "[In(H₂O)₆]³⁺ + CH₄N₂S ⇌ [In(CH₄N₂S)(H₂O)₅]³⁺ + H₂O. Its record lists a doubt.", "ωB97M-V": 2.2, "PBE0-D3(BJ)": 3.4, "r²SCAN-D4": 2.2, "LC-ωPBE-D3(BJ)": 3.4, "CCSD(T)": 1.9}], "agreement": {"margin": 0.5, "all methods": {"on_each_member's_sign": {"agree": 3, "disagree": 0, "too_close_to_tell": 1}, "on_each_pair's_order": {"agree": 5, "disagree": 0, "too_close_to_tell": 1}}, "PBE0-D3(BJ) against ωB97M-V": {"on_each_member's_sign": {"agree": 3, "disagree": 0, "too_close_to_tell": 1}, "on_each_pair's_order": {"agree": 5, "disagree": 0, "too_close_to_tell": 1}, "mean_difference": 1.82, "mean_absolute_difference_as_percent_of_the_mean_size": 49.7, "mean_absolute_difference_in_changes_between_members_as_percent_of_their_mean_size": 19.6}, "r²SCAN-D4 against ωB97M-V": {"on_each_member's_sign": {"agree": 4, "disagree": 0}, "on_each_pair's_order": {"agree": 5, "disagree": 0, "too_close_to_tell": 1}, "mean_difference": 1.48, "mean_absolute_difference_as_percent_of_the_mean_size": 40.1, "mean_absolute_difference_in_changes_between_members_as_percent_of_their_mean_size": 42.2}, "LC-ωPBE-D3(BJ) against ωB97M-V": {"on_each_member's_sign": {"agree": 3, "disagree": 0, "too_close_to_tell": 1}, "on_each_pair's_order": {"agree": 5, "disagree": 0, "too_close_to_tell": 1}, "mean_difference": 1.4, "mean_absolute_difference_as_percent_of_the_mean_size": 38.1, "mean_absolute_difference_in_changes_between_members_as_percent_of_their_mean_size": 12.6}, "CCSD(T) against ωB97M-V": {"on_each_member's_sign": {"agree": 2, "disagree": 0}, "on_each_pair's_order": {"agree": 1, "disagree": 0}, "mean_difference": -0.05, "mean_absolute_difference_as_percent_of_the_mean_size": 15.6, "mean_absolute_difference_in_changes_between_members_as_percent_of_their_mean_size": 15.6}}}, {"quantity": "the product's shortest bond from the centre to that ligand, in Å", "methods_and_checks": ["B3LYP-D4 in C-PCM water, with no outer waters. Each species' form was chosen by ωB97M-V, allowing for outer waters, and so needn't be its lowest without them, or in another method."], "members": [{"member": "Fe", "note": "In [Fe(CH₄N₂S)(H₂O)₅]³⁺.", "B3LYP-D4": 2.353}, {"member": "Ga", "note": "In [Ga(CH₄N₂S)(H₂O)₅]³⁺.", "B3LYP-D4": 2.347}, {"member": "Ru", "note": "In [Ru(CH₄N₂S)(H₂O)₅]³⁺.", "B3LYP-D4": 2.271}, {"member": "In", "note": "In [In(CH₄N₂S)(H₂O)₅]³⁺.", "B3LYP-D4": 2.501}]}]}